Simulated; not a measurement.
{"formula": "K2PaMoO6", "space_group": "I4/mmm", "property": "magnetic ordering temperature, exchange couplings and magnons", "method": {"name": "r²SCAN linear response, with a classical Monte Carlo", "program": "The DFT code and UppASD 6.0.2", "known_error": "On insulators it came within a fifth of the measured ordering temperature for 10 of 16 in our first test, but within a quarter for only 3 of 11 in a second, where it gave 0.5 to 5 times the measured one."}, "notes": ["These values belong to the calculated collinear order, which may well not be the real one, and another order would have others.", "The spins are turned slightly, with all the electrons free to relax, and the energy is mapped on E = −Σ J e·e over pairs of unit vectors, so a positive J favours parallel spins.", "The response is on a k-mesh of 108 points, with 212 empty bands and a smearing of 0.05 eV.", "Moments on 4d and 5d elements, here Mo, often shrink when they're turned far, which this model leaves out. Of the insulators on which we first tested this response against measurement, only one had such spins.", "The model leaves out anisotropy, which can hold a collinear order against a small gain.", "The Curie–Weiss temperature is much rougher than an ordering temperature, and can have the wrong sign where couplings compete.", "A coupling's neighbours are the number of such pairs that an atom of its first site has, on average.", "With the same couplings, quantum spins S would have mean-field and Curie–Weiss temperatures (S + 1)/S times as large as these classical ones.", "The values leave out spin–orbit coupling.", "The remaining notes are on the crystal's structure and ground state.", "Few compounds of Pa have been made, so a missing competing phase is likelier than usual.", "r²SCAN can choose the wrong magnetic order, or give one to a crystal that really has none."], "caution": "Some of these results are doubtful; see the notes after them.", "structure": {"cell": {"a": 5.874, "c": 8.343}, "sites": [["K", "4d", 0, 0.5, 0.25], ["Pa", "2a", 0, 0, 0], ["Mo", "2b", 0, 0, 0.5], ["O", "4e", 0, 0, 0.2746], ["O", "8h", 0.2562, 0.2562, 0]], "relaxed_in": "r²SCAN", "starting_structure": "a calculated one from the Alexandria database"}, "values": {"neel_temperature_K": 56, "mean_field_temperature_K": 129, "curie_weiss_temperature_K": -112, "model_keeps_the_order": false, "magnon_bandwidth_meV": null, "mean_spins_with_what_they_induce_μB": {"Mo": 0.88}, "chief_couplings": [{"pair": "Mo–Mo", "distance_Å": 5.88, "neighbours": 4, "spins": "opposed", "J_meV": -7.85}, {"pair": "Mo–Mo", "distance_Å": 5.88, "neighbours": 8, "spins": "half opposed", "J_meV": 0.06}, {"pair": "Mo–Mo", "distance_Å": 8.31, "neighbours": 4, "spins": "parallel", "J_meV": 0.54}, {"pair": "Mo–Mo", "distance_Å": 11.75, "neighbours": 4, "spins": "parallel", "J_meV": 0.07}]}, "ground_state": {"method": "r²SCAN", "program": "dft", "energy_above_hull_meV_per_atom": 71, "magnetic_order": "antiferromagnetic"}, "notes_on_the_results": {"notes": ["In this calculation it is an insulator, with a gap of 0.33 eV. That is judged on a k-mesh, between whose points so narrow a gap may close.", "All of one atom's couplings add up to: Mo +33.4 meV. In such a sum each counts as positive where it favours this order. The model fades them out between 7 and 14 Å, and each sum is of the faded ones, though the chief couplings are given whole. In the model, parallel spins lie 31 meV per spin above this order, with the structure held.", "Cooled in UppASD, the model ends in a spiral or canted state, 0.02 meV per spin below this order. That gain is 0.1% of the cooled state's energy. In that state the Mo–Mo pairs at 5.88 Å that are opposed in this order have a mean cosine of −0.50, and the Mo–Mo pairs at 5.88 Å that are parallel in this order have a mean cosine of 0.00.", "In a classical Monte Carlo (UppASD) the cooled state orders at 56 K, against 129 K in mean field. That state isn't the collinear order that was calculated, but is nearly level with it and has no net moment either, so its temperatures are taken for the crystal's. In one direction its order has next to no stiffness, since its layers or chains are hardly coupled or since couplings cancel, and a lone layer or chain of such spins never quite orders. So the Monte Carlo's figure is only an estimate: the temperature at which the order spreads across the finite sample that was simulated, or across one of its layers. Whether and where the real crystal orders would depend on its anisotropy and on quantum fluctuations, which are left out.", "In our tests this response put near neighbours' couplings up to about 4 meV too far in favour of the order that it started from. With couplings as weak as these, that can decide whether the order is stable, and raise its temperature and its magnons' energies and speeds.", "The remaining notes are on the crystal's structure and ground state.", "Against the structure on which the magnetic orders were first compared, the lowest one's relaxation shifts atoms by up to 0.07 Å.", "Without a U, the gap in r²SCAN of a compound with moments on an open d shell can be several times too narrow."]}, "run_times": {"this_property": ["r²SCAN single point (20 atoms, 72 k-points, spin-polarised, light settings): 27 s on 4 vCPUs (Intel Xeon).", "r²SCAN single point with exchange couplings (20 atoms, 108 k-points, spin-polarised): 4.3 min on 16 vCPUs (Intel Xeon).", "UppASD, classical Heisenberg Monte Carlo temperature scan with the model's ground state and spin waves (2 spins and 78 couplings per cell, supercells of some thousands of spins): 38 s on 16 vCPUs (Intel Xeon).", "Together these used 82 vCPU-minutes."]}}